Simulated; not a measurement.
{"formula": "SrAu11Sn", "space_group": "C2/m", "property": "Mössbauer parameters", "of": {"nucleus": "197Au"}, "method": {"name": "r²SCAN", "program": "dft", "known_error": "Those of linear gold(I) were 11 to 38% too small, and those of square-planar gold(III) up to 1.9 mm/s off, most of all where the measured one is near zero."}, "notes": ["Spin–orbit coupling is left out, which can move the gradients at and beside Au and Sn. In our tests it moved some heavy elements' by next to nothing, and Bi's in Bi₂Se₃ by over half."], "structure": {"cell": {"a": 5.564, "b": 12.971, "c": 7.499, "beta": 107.54}, "sites": [["Sr", "2a", 0, 0, 0], ["Au", "2c", 0, 0, 0.5], ["Au", "4e", 0.25, 0.25, 0], ["Au", "8j", 0.0832, 0.3925, 0.212], ["Au", "8j", 0.1305, 0.1825, 0.3457], ["Sn", "2d", 0, 0.5, 0.5]], "relaxed_in": "r²SCAN", "starting_structure": "a calculated one from the Alexandria database"}, "values": {"sites": {"Au1": {"isomer_shift_mm_per_s": null, "quadrupole_splitting_mm_per_s": -1.15, "Vzz_1e21_V_per_m2": -10.8, "asymmetry": 0.27, "Vzz_axis": "along b"}, "Au2": {"isomer_shift_mm_per_s": null, "quadrupole_splitting_mm_per_s": 2.54, "Vzz_1e21_V_per_m2": 22.0, "asymmetry": 0.75, "Vzz_axis": "at 71° to its shortest bond (to Au)"}, "Au3": {"isomer_shift_mm_per_s": null, "quadrupole_splitting_mm_per_s": -1.84, "Vzz_1e21_V_per_m2": -17.3, "asymmetry": 0.18, "Vzz_axis": "at 37° to its shortest bond (to Sn)"}, "Au4": {"isomer_shift_mm_per_s": null, "quadrupole_splitting_mm_per_s": -1.29, "Vzz_1e21_V_per_m2": -11.5, "asymmetry": 0.57, "Vzz_axis": "at 15° to its shortest bond (to Au)"}}}, "ground_state": {"method": "r²SCAN", "program": "dft", "energy_above_hull_meV_per_atom": 35, "magnetic_order": "none"}, "notes_on_the_results": {"notes": ["The parameters are for atoms at rest. Velocities are for the γ ray of 77.3 keV. The splitting has the sign of eQVzz, for the ground level's tabulated quadrupole moment Q of +547 mb (Stone, IAEA, INDC(NDS)-0833, 2021). A site's number counts its element's sites in the structure's order.", "At Au1 the isomer shift comes out as +0.48 mm/s.", "At Au2 the isomer shift comes out as +0.34 mm/s.", "At Au3 the isomer shift comes out as +1.00 mm/s.", "At Au4 the isomer shift comes out as +0.18 mm/s.", "By Löwdin's projections in the DFT code, Au2's d orbitals hold 9.74 electrons, and dxy + dx²−y² − (dxz + dyz)/2 − dz² is −0.01, with z along the axis of Vzz; Au3's d orbitals hold 9.73 electrons, and dxy + dx²−y² − (dxz + dyz)/2 − dz² is +0.05, with z along the axis of Vzz; Au4's d orbitals hold 9.79 electrons, and dxy + dx²−y² − (dxz + dyz)/2 − dz² is +0.02, with z along the axis of Vzz. These counts move charge from anions to cations, so they compare only between sites with like neighbours, and to about 0.03 electron. A positive imbalance makes Vzz more positive, but uneven p orbitals, which aren't counted, often outweigh it.", "The isomer shift is against a source in Pt, from the density at the nucleus by a straight line that is fitted to the measured shifts of 12 sites. It misses those by nearly a fifth of their range, so the shift isn't given as a value."]}, "run_times": {"this_property": ["r²SCAN single point with electric field gradients (13 atoms, 756 k-points): 61 s on 16 vCPUs (Intel Xeon).", "r²SCAN single point with electric field gradients on a coarser k-mesh as a check (13 atoms, 375 k-points): 3.1 min on 4 vCPUs (Intel Xeon).", "r²SCAN single point (13 atoms, 375 k-points): 42 s on 16 vCPUs (Intel Xeon).", "Together these used 40 vCPU-minutes."]}}